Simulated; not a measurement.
{"formula": "AgCuSe4", "space_group": "P2/c", "property": "optical response and colour of a metal", "method": {"name": "r²SCAN", "program": "dft", "known_error": "In our tests on 21 metals, its reflectance near 633 nm missed the measured one by 4 percentage points in the median, but by 19 to 28 in copper, TiN and AuAl₂, and in an earlier test by 38 in VN."}, "notes": ["The spectrum is that of independent particles, without local fields or spin–orbit coupling. The free electrons' damping isn't calculated, but taken as 0.1 eV. The transitions between bands are smeared by 0.1 eV, and their lifetimes, which would smooth peaks and dips, are left out.", "A reflectance is a flat surface's at normal incidence, and the colour is that of its mirror reflection in daylight. They and ε are means over polarisations. The film is free-standing and has that mean ε, and the sunlight is AM1.5G. The sphere is far smaller than the wavelength, and a value for a range is a mean over photon energy. The dip is the lowest clear local minimum from 390 to 750 nm, and its place is only rough.", "The remaining notes are on the crystal's structure and ground state.", "r²SCAN puts Cu's and Ag's filled d levels too high, so such a compound's gap is typically 0.6 to 1.1 eV too narrow, and can close."], "caution": "The crystal's structure or ground state is in some doubt; see the notes after the results.", "values": {"unscreened_plasma_energy_of_free_electrons_eV": null, "polarisation_of_plasmon_and_onset": "none, as they are those of the mean ε", "lowest_plasmon_eV": null, "interband_onset_eV": null, "reflectance_percent": {"450 nm": 39, "550 nm": 38, "633 nm": 33, "650 nm": 33}, "permittivity_at_633_nm": {"ε1": 6.8, "ε2": 8.1}, "dip_in_reflectance": {"wavelength_nm": 650, "reflectance_percent": 33}, "interband_ε2": {"0.5 eV": 14, "0.75 eV": 34, "1 eV": 26, "1.25 eV": 17, "1.5 eV": 11, "2 eV": 8.1, "3 eV": 11, "5 eV": 5.6}, "colour_CIELAB": {"L*": 67, "a*": -2, "b*": -3, "C*": 4}, "sunlight_absorbed_by_an_opaque_piece_percent": 57, "daylight_through_a_10_nm_film_percent": 39, "width_of_hyperbolic_range_eV": 0.0, "absorption_of_a_small_sphere_in_water_um2_per_um3": {"400 to 700 nm": 15, "700 to 1350 nm": 8.0}, "mean_interband_ε2_from_800_to_2500_nm": 22}, "structure": {"cell": {"a": 8.184, "b": 4.249, "c": 9.108, "beta": 121.82}, "sites": [["Ag", "2e", 0, -0.0021, 0.25], ["Cu", "2b", 0.5, 0.5, 0], ["Se", "4g", 0.2259, 0.4549, 0.717], ["Se", "4g", 0.3081, 0.1449, 0.5458]], "relaxed_in": "r²SCAN", "starting_structure": "a calculated one from the Alexandria database"}, "ground_state": {"method": "r²SCAN", "program": "dft", "energy_above_hull_meV_per_atom": 24, "magnetic_order": "none"}, "notes_on_the_results": {"notes": ["In this method it is a semimetal, whose few free carriers depend on how the Fermi level is smeared. Their plasma energy comes out about 0.8 eV (0.9 at 49° from c, 0.8 at 17° from a and 0.6 along b), which is too rough to count as a value, and the plasmon gets none either.", "Up to 8 eV, the mean ε₂ of the transitions between bands has local peaks of 34 at 0.8 eV, 13 at 2.8 eV and 7.5 at 5.6 eV. It is already over 1 at 0.3 eV, the lowest energy that is looked at, so no onset is given.", "At 633 nm, depending on the polarisation, the reflectance runs from 31 to 38%, a contrast of 7 points.", "Between 0.5 and 5 eV, a small sphere of it in water absorbs with its most prominent peak at 3.76 eV, where its cross-section for each volume is 42 μm² per μm³ and ε is 1.2 + 4.3i for the polarisation that absorbs most. The sphere's plasmon needs ε₁ near −3.5 and a small ε₂.", "From 5.34 eV to 7.96 eV, ε₁ is negative for one polarisation and positive for another, and that is the widest of several such stretches. But to count as hyperbolic it has to be larger in size than ε₂ in both, and no such range is 0.05 eV wide. Within that stretch it comes nearest at 5.76 eV, where ε is −2.0 + 6.0i at 8° from c and 4.9 + 8.4i nearly perpendicular to the bc plane.", "The remaining notes are on the crystal's structure and ground state.", "Learned potentials relaxed some other structures of this formula and put them higher, and DFT didn't calculate them, so one may still be lower."]}, "run_times": {"this_property": ["r²SCAN single point with independent-particle optics (12 atoms, 200 k-points, 100-point k-mesh for the optics, 178 bands, k·p interpolation between the k-points): 44 s on 16 vCPUs (AMD EPYC)."]}}